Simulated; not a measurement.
{"formula": "CaPdAl", "space_group": "P-62m", "property": "Bader charges", "method": {"name": "r²SCAN, with Bader's analysis of the density", "program": "our DFT code", "known_error": "In our tests on over 100 crystals, our DFT code's and VASP's mean charges of an element differed by 0.01 e in the median, and by about 0.3 e at most, in perchlorates, where our DFT code's match a calculation with all the electrons."}, "notes": ["Sites are numbered by element in the order of the structure's list, and are given only where an element's atoms differ by 0.05 e or more.", "A Bader charge is not an oxidation state: in a salt it's usually smaller, and in an alloy it also counts how the atoms share the space.", "Our own script averages the atoms' charges, and gives any maximum of the density on a bond between two like atoms of a non-metal or metalloid to those atoms.", "Electrons between the atoms, as in an electride, count as an atom's unless the density has a maximum there."], "values": {"mean_charges_e": {"Ca": 1.34, "Pd": -2.12, "Al": 0.78}, "charges_of_unlike_sites_e": {"Pd1": -2.64, "Pd2": -1.86}, "mean_basin_volumes_Å3": {"Ca": 13.6, "Pd": 31.6, "Al": 15.2}}, "structure": {"cell": {"a": 6.94, "c": 4.341}, "sites": [["Ca", "3f", 0.418, 0, 0], ["Pd", "1a", 0, 0, 0], ["Pd", "2d", "1/3", "2/3", 0.5], ["Al", "3g", 0.7672, 0, 0.5]], "relaxed_in": "r²SCAN", "starting_structure": "a calculated one from the Open Quantum Materials Database"}, "ground_state": {"method": "r²SCAN", "program": "our DFT code", "energy_above_hull_meV_per_atom": 52, "magnetic_order": "none"}, "notes_on_the_results": {"notes": ["The remaining notes are on the crystal's structure and ground state.", "The crystal lies 52 meV per atom above another structure of this formula, one from the Materials Project in space group Pbcm."]}, "run_times": {"this_property": ["Our DFT code, r²SCAN single point with Bader charges (9 atoms, 588 k-points): 40 s on 4 vCPUs (Intel Xeon)."]}}